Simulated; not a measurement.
{"formula": "Sr6PdN", "space_group": "C2/m", "property": "plasma frequency and Fermi velocity", "method": {"name": "r²SCAN+rVV10", "program": "The DFT code and BoltzTraP2 26.3.1", "known_error": "In our tests on 28 metals, its plasma frequencies missed the measured ones by 13% in the median and were mostly too high, most of all in the magnets Fe and FeSn, at 1.7 and 2.6 times the measured."}, "notes": ["BoltzTraP2 interpolated the bands from 2211 irreducible k-points. The sums over the Fermi surface are at 300 K, without spin–orbit coupling. The plasma frequency is Drude's, unscreened. All electrons are taken to have one mean free path λ, which isn't calculated. Correlations that make electrons heavier are left out.", "These are the figures of the magnetic order that is given, and can change much with that order."], "structure": {"cell": {"a": 7.235, "b": 12.539, "c": 7.063, "beta": 107.55}, "sites": [["Sr", "4i", 0.2583, 0, 0.7152], ["Sr", "8j", 0.2111, 0.3527, 0.7377], ["Pd", "2a", 0, 0, 0], ["N", "2d", 0, 0.5, 0.5]], "relaxed_in": "r²SCAN+rVV10", "starting_structure": "a calculated one from the Alexandria database"}, "values": {"plasma_frequency_eV": 1.63, "rms_fermi_velocity_1e5_m_per_s": 2.62, "resistivity_times_mean_free_path_1e-16_ohm_m2": 51.9, "lowest_plasma_frequency_eV": 1.5, "highest_plasma_frequency_eV": 1.7, "resistivity_times_mean_free_path_along_best_axis_1e-16_ohm_m2": 45.9, "resistivity_times_mean_free_path_along_worst_axis_1e-16_ohm_m2": 58.8}, "ground_state": {"method": "r²SCAN+rVV10", "program": "dft", "energy_above_hull_meV_per_atom": null, "magnetic_order": "antiferromagnetic", "kind_of_order_is_decided_in_this_method": false}, "notes_on_the_results": {"notes": ["The plasma frequency is 1.50 eV at 12° from c and 1.70 across that direction, with a root mean square of 1.63. On their own k-mesh, these sums have 0.57 states per eV and atom at the Fermi level.", "The resistivity times λ is 45.9 × 10⁻¹⁶ Ω m² along b, 52.5 along [101] and 58.8 along [10−1], with a harmonic mean of 51.9.", "The remaining notes are on the crystal's structure and ground state.", "The magnetic order is undecided, since the lowest states are too close to rank with confidence. The spin density's absolute value adds up to 1.63 μB per formula unit, and the moments within atomic spheres, without their signs, to 0.04. Before it's relaxed, this state lies 4.9 meV per atom below the one without spin, and 4.4 on a finer k-mesh. Another pattern of the spins is too close in energy to rank, so the pattern is in doubt, and with it the bands near the Fermi level. DFT often gives a metal weak moments that the real one lacks, so this one's may not be real.", "The lowest ferrimagnetic state lies 0.9 meV per atom above this one, with the full k-points and before either is relaxed.", "The energy above the hull has no value, since the competing phases weren't searched for spins that no one atom holds, which could lower them too. The crystal's state without spin lies at least 68 meV per atom above the hull, by our list of measured and predicted phases in the same method, and perhaps much more."]}, "run_times": {"this_property": ["r²SCAN+rVV10 single point with band energies, 13 runs (16 atoms, 144 k-points, spin-polarised): from 94 s (bands at 44 k-points) to 7.1 min (bands at 396 k-points) on 16 vCPUs (Intel Xeon), summing to 48 min.", "BoltzTraP2, band interpolation and Boltzmann transport, 5 runs (16 atoms): from 4 s (16 bands, 115 irreducible k-points) to 30 s (16 bands, 2,211 irreducible k-points) on 4 vCPUs (AMD EPYC), summing to 50 s.", "Together these used 13 vCPU-hours."]}}